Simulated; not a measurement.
{"formula": "ThPt2Ge2", "space_group": "P4/nmm", "property": "relaxed structure and formation energy", "method": {"name": "r²SCAN", "program": "our DFT code", "known_error": "On alloys and other crystals with few anions or none in our tests, it missed measured formation enthalpies by 0.05 eV per atom and volumes by 1.5% on average. Its competing phases and elements may have used one too. Put on one zero, their energies agreed within 0.13 meV per atom in nine of ten, but about one magnetic run in fifty ended in another state."}, "notes": ["A learned potential took the relaxation's first steps, and DFT finished it. No distortion of lower symmetry was looked for, except any that an order of spins or orbitals brings, so the crystal may be unstable against one.", "The values with spin–orbit coupling rest on a further run, with no atom moved. All the others leave it out. In our tests on ThN and ThTe, the coupling raised the formation energy by 0.01 eV per atom in our DFT code, but by 0.06 and 0.03 in VASP.", "The hull is built from a list of measured and predicted phases of these elements, in the same method. Most of those were relaxed by a learned potential and then loosely by DFT, which in a few left the potential's cell as it was.", "In our tests the cohesive energies of 22 transition metals missed by 0.4 eV per atom on average, and a compound carries its elements' errors in proportion.", "In our tests the cohesive energies of Th to Cm missed by up to 1 eV per atom.", "The states at the Fermi level are averaged over about 0.1 eV.", "A label such as Pt1 counts that element's sites, in the structure's order.", "The formation energy is relative to fcc Th, fcc Pt and diamond Ge.", "Thorium has no stable isotope, so this crystal is radioactive."], "values": {"formation_energy_eV_per_atom": -0.987, "energy_above_hull_meV_per_atom": 0, "cohesive_energy_eV_per_atom": 6.0, "band_gap_eV": 0.0, "states_at_fermi_level_per_eV_per_atom": 0.34, "unenhanced_sommerfeld_coefficient_mJ_per_K2_per_mol_of_atoms": 0.81, "density_g_per_cm3": 13.38, "volume_Å3_per_atom": 19.06, "magnetic_order": "none", "formation_energy_with_spin_orbit_eV_per_atom": -0.973, "band_gap_with_spin_orbit_eV": 0.0, "states_at_fermi_level_with_spin_orbit_per_eV_per_atom": 0.35, "dimensions_of_bonding": 3, "is_polar": false, "nearest_neighbours_Å": {"Pt–Ge": 2.45, "Th–Pt": 3.28}, "neighbours": {"Th": "8 Pt (4 at 3.28 and 4 at 3.37 Å) and 8 Ge (4 at 3.30 and 4 at 3.34 Å) [1 more Ge at 3.75 Å]", "Pt1": "4 Ge at 2.55 Å, 4 Pt at 3.10 Å and 4 Th at 3.28 Å", "Pt2": "5 Ge (1 at 2.45 and 4 at 2.50 Å) and 4 Th at 3.37 Å", "Ge1": "4 Pt at 2.50 Å, 4 Ge at 3.10 Å and 4 Th at 3.34 Å", "Ge2": "5 Pt (1 at 2.45 and 4 at 2.55 Å) and 4 Th at 3.30 Å [1 more Th at 3.75 Å]"}, "lowest_mixture_of_other_formulas": [{"formula": "Th3Pt4Ge6", "space_group": "P-1", "share_of_atoms": 0.65, "formation_energy_eV_per_atom": -0.959, "structure_is_by_analogy": true}, {"formula": "ThPt3Ge", "space_group": "P4mm", "share_of_atoms": 0.25, "formation_energy_eV_per_atom": -1.029, "structure_is_by_analogy": true}, {"formula": "PtGe", "space_group": "Pnma", "share_of_atoms": 0.1, "formation_energy_eV_per_atom": -0.471, "structure_is_from": "the Materials Project"}], "energy_above_that_mixture_meV_per_atom": -59}, "structure": {"origin_choice": 2, "cell": {"a": 4.38, "c": 9.932}, "sites": [["Th", "2c", 0.25, 0.25, 0.2457], ["Pt", "2a", 0.75, 0.25, 0], ["Pt", "2c", 0.25, 0.25, 0.6213], ["Ge", "2b", 0.75, 0.25, 0.5], ["Ge", "2c", 0.25, 0.25, 0.8684]], "relaxed_in": "r²SCAN", "before_relaxation": {"source": "a calculated one from the Materials Project", "space_group": "P4/nmm", "origin_choice": 2, "cell": {"a": 4.389, "c": 9.902}, "sites": [["Th", "2c", 0.25, 0.25, 0.2451], ["Pt", "2a", 0.75, 0.25, 0], ["Pt", "2c", 0.25, 0.25, 0.6206], ["Ge", "2b", 0.75, 0.25, 0.5], ["Ge", "2c", 0.25, 0.25, 0.8686]]}}, "notes_on_the_results": {"notes": ["Learned potentials relaxed some other structures of this formula and put them higher, and DFT didn't calculate them. The nearest is in space group I4/mmm, and is estimated to lie about 110 meV per atom higher.", "The relaxed crystal is itself among the listed phases, one from the Materials Project, and the Materials Project or the COD lists a sample in its space group.", "No lower state came from starting with parallel or opposed spins."]}, "run_times": {"relaxation_and_ground_state": ["Our DFT code, r²SCAN single point, 9 runs (10 atoms): from 8 s (192 k-points, light settings) to 23 s (192 k-points, spin-polarised, light settings) on 4 vCPUs (AMD EPYC), summing to 2.4 min.", "Our DFT code, r²SCAN single point, 3 runs (20 atoms, spin-polarised, light settings): from 13 s (98 k-points) to 16 s (96 k-points) on 16 vCPUs (AMD EPYC), summing to 44 s.", "Our DFT code, r²SCAN relaxation (10 atoms, 196 k-points, 6 steps): 35 s on 4 vCPUs (AMD EPYC).", "Our DFT code, r²SCAN relaxation (10 atoms, 486 k-points, 4 steps): 15 s on 16 vCPUs (AMD EPYC).", "Our DFT code, r²SCAN single point with band energies (10 atoms, 256 k-points, bands at 126 k-points): 16 s on 16 vCPUs (AMD EPYC).", "Our DFT code, r²SCAN single point with density of states (10 atoms, 147 k-points, 1,176-point k-mesh for the density of states): 33 s on 4 vCPUs (AMD EPYC).", "Our DFT code, r²SCAN+SOC single point with density of states (10 atoms, 147 k-points, 1,176-point k-mesh for the density of states): 29 s on 16 vCPUs (AMD EPYC).", "Together these used 42 vCPU-minutes."]}}